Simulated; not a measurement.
{"formula": "Pr3Ga3Ge2O10S3", "space_group": "P-62c", "property": "relaxed structure and ground state", "method": {"name": "SCAN", "program": "VASP 6.6.1", "in_general": "The crystal is relaxed with density functional theory in VASP, a plane-wave PAW code, using SCAN, a meta-GGA functional, with spin. DFT starts from a learned potential's guess (PET-MAD or PET-OMat) where that lies near the starting structure, and from the starting structure too where the guess goes far. A few collinear magnetic orders are tried wherever a moment survives, and the relaxation keeps the starting symmetry unless such an order lowers it. All this is at 0 K, for perfectly ordered crystals, without zero-point energy, spin–orbit coupling, a Hubbard U or long-range dispersion forces. VASP gives the energies, forces and stresses, and our own optimiser moves the atoms and the cell, with the stress corrected for the finite cutoff.", "caveats": ["Holding 4f in the core can leave false steps in formation energy against La and Lu, which keep it in the valence. We haven't measured them in SCAN. A frozen 4f shell overstates the lanthanides' contraction. In our r²SCAN tests against measured cells, insulators' volumes were typically 2% too large with Pr or Nd and 1 to 2% too small with Dy to Tm, against 0.5% too large with Y, La or Lu.", "Pr's filled 4f level can really lie above the anions' bands, and narrow the gap greatly. Pr₂O₃'s measured optical gap is 3.9 eV (quoted by Boust et al., arXiv:2110.00400), while in our test HSE06 gave 5.3 with that shell frozen.", "The starting structure is from Yan et al., Dalton Transactions, 2025, doi:10.1039/d5dt01100k, with one misprinted coordinate corrected.", "Our PAW files hold the 4f electrons of Pr in the core, as those of a trivalent ion, so its 4f moments and levels are left out unless a method treats that shell by name."]}, "notes": ["Pr is calculated as trivalent, with its 4f electrons held in the core, so their moment and levels are left out."], "values": {"volume_Å3_per_atom": 15.52, "density_g_per_cm3": 5.26, "formation_energy_eV_per_atom": -2.339, "band_gap_eV": 3.66, "magnetic_order_without_4f_moments": "none"}, "structure": {"cell": {"a": 10.089, "c": 7.395}, "sites": [["Pr", "6h", 0.0301, 0.3852, 0.25], ["Ga", "6g", 0.81, 0, 0], ["Ge", "4f", "1/3", "2/3", 0.0071], ["O", "2c", "1/3", "2/3", 0.25], ["O", "6g", 0.1777, 0, 0], ["O", "12i", 0.1592, 0.5039, 0.5364], ["S", "6h", 0.0184, 0.6919, 0.25]], "relaxed_in": "SCAN", "starting_structure": "a measured one, from a paper's table", "before_relaxation": {"space_group": "P-62c", "cell": {"a": 10.092, "c": 7.425}, "sites": [["Pr", "6h", 0.0239, 0.3814, 0.25], ["Ga", "6g", 0.8094, 0, 0], ["Ge", "4f", "1/3", "2/3", 0.0114], ["O", "2c", "1/3", "2/3", 0.25], ["O", "6g", 0.1764, 0, 0], ["O", "12i", 0.16, 0.5033, 0.5342], ["S", "6h", 0.0163, 0.6903, 0.25]]}}, "notes_on_the_results": {"notes": ["Relaxed Pr₃Ga₃Ge₂O₁₀S₃: space group P-62c, 42 atoms in the primitive cell, 15.52 Å³ per atom, 5.26 g/cm³", "Neighbours: Pr has 7 O at 2.35 to 2.96 Å and 2 S at 3.14 and 3.16 Å [1 more S at 3.86 Å]. Ga has 2 O at 1.86 Å (113° apart) and 2 S at 2.26 Å [GaO₂S₂ tetrahedron, angles 105 to 113°]. Ge has 4 O (3 at 1.73 and 1 at 1.80 Å) [GeO₄, with angles of 101 and 117°]. O1 has 2 Ge at 1.80 Å (180° apart) and 3 Pr at 2.96 Å. O2 has 2 Ga at 1.86 Å (127° apart) and 2 Pr at 2.69 Å. O3 has 1 Ge at 1.73 Å and 2 Pr at 2.35 and 2.46 Å. S has 2 Ga at 2.26 Å (110° apart) and 2 Pr at 3.14 and 3.16 Å. The shortest Ga–Ga distance is 3.32 Å, Pr–Ge 3.46 Å, Ge–Ge 3.59 Å, Pr–Ga 3.62 Å and Pr–Pr 3.73 Å.", "Formation energy: −2.339 eV per atom, from double hcp Pr (space group P6_3/mmc), α-Ga (space group Cmce), Ge (space group Fd-3m), O₂ molecules and orthorhombic S₈ (space group Fddd).", "Holding 4f in the core can leave false steps in formation energy against La and Lu, which keep it in the valence. We haven't measured them in SCAN. A frozen 4f shell overstates the lanthanides' contraction. In our r²SCAN tests against measured cells, insulators' volumes were typically 2% too large with Pr or Nd and 1 to 2% too small with Dy to Tm, against 0.5% too large with Y, La or Lu. Pr's filled 4f level can really lie above the anions' bands, and narrow the gap greatly. Pr₂O₃'s measured optical gap is 3.9 eV (quoted by Boust et al., arXiv:2110.00400), while in our test HSE06 gave 5.3 with that shell frozen.", "Magnetism: no moments survive from a start with parallel spins. Pr's 4f moment is left out, since its 4f electrons are held in the core.", "Band gap (SCAN): 3.66 eV. Whether it is direct is left open, since the calculated cell is nearly 2 copies of a smaller one, whose bands it folds together."]}, "run_times": {"this_calculation": ["The learned potential PET-OMat, first guess at the structure, which DFT may not use (42 atoms): 14 s on 4 vCPUs (AMD EPYC).", "VASP, SCAN single point, 2 runs (42 atoms): 13 min (36 k-points) and 72 min (12 k-points, spin-polarised, light settings) on 16 vCPUs.", "The learned potential PET-OMat, finite-difference Hessian to precondition DFT's relaxation (42 atoms): 9 s on 4 vCPUs (AMD EPYC).", "VASP, SCAN relaxation (42 atoms, 12 k-points, 5 steps): 27 min on 16 vCPUs (Intel Xeon).", "VASP, SCAN single point with band energies (42 atoms, 3×3×3 k-mesh, bands at 37 k-points): 34 min on 16 vCPUs (Intel Xeon).", "Together these used 39 vCPU-hours."]}}